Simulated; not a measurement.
{"formula": "Sm2EuBeO5", "space_group": "P2_1/c", "property": "magnetic ground state among collinear orders", "method": {"name": "r²SCAN", "program": "our DFT code", "known_error": "On compounds whose moments are Eu's in our tests, it told rightly whether a magnet has a net moment or is an antiferromagnet in 40 of 65, gave a net moment to 25 of the 51 antiferromagnets, and gave moments to all 6 that have no magnetic order. Its competing phases and elements may have used one too. Put on one zero, their energies agreed within 0.13 meV per atom in nine of ten, but about one magnetic run in fifty ended in another state."}, "notes": ["The moments are spins alone, and a site's is that within a sphere whose radius is about 0.4 of its atom's shortest bond.", "Sm is calculated as trivalent, with its 4f electrons held in the core, so their moment and levels are left out. Its PAW file is pslibrary's, regenerated with an added f projector that was set by agreement with VASP.", "r²SCAN can make the volume of a compound of divalent Eu 5% too small. Sm's empty 4f level may really lie below the conduction band, and narrow the gap.", "r²SCAN puts europium's filled 4f states too high, so the real gap may be much wider than r²SCAN's."], "caution": "Some of these results are doubtful; see the notes after them.", "values": {"magnetic_order_without_the_4f_moments_of_Sm": "ferromagnetic", "kind_of_order_is_decided_in_this_method": false, "net_moment_without_the_4f_moments_of_Sm_μB_per_formula_unit": 7.0, "magnetisation_without_the_4f_moments_of_Sm_T": 0.74, "site_moments_without_the_4f_moments_of_Sm_μB": {"Eu": 6.72}, "list_of_orders": [{"order": "parallel spins", "energy_meV_per_magnetic_atom": 0}, {"order": "spins opposed in none of the Eu–Eu pairs at 3.43 Å, none at 3.58 Å, none at 5.20 Å and all at 7.19 Å", "energy_meV_per_magnetic_atom": 0.1}, {"order": "spins opposed in all of the Eu–Eu pairs at 3.43 Å, none at 3.58 Å, all at 5.20 Å and all at 7.19 Å", "energy_meV_per_magnetic_atom": 2.4}, {"order": "spins opposed in all of the Eu–Eu pairs at 3.43 Å, none at 3.58 Å, all at 5.20 Å and none at 7.19 Å", "energy_meV_per_magnetic_atom": 2.5}]}, "structure": {"cell": {"a": 7.189, "b": 6.499, "c": 9.44, "beta": 90.3}, "sites": [["Sm", "4e", 0.0233, 0.083, 0.1752], ["Sm", "4e", 0.2507, 0.5963, 0.0236], ["Eu", "4e", 0.4791, 0.0813, 0.1722], ["Be", "4e", 0.2462, 0.1919, 0.9], ["O", "4e", 0.0576, 0.1848, 0.4325], ["O", "4e", 0.2271, 0.6665, 0.7776], ["O", "4e", 0.2322, 0.133, 0.7258], ["O", "4e", 0.2326, 0.5223, 0.4901], ["O", "4e", 0.4394, 0.1937, 0.4334]], "relaxed_in": "r²SCAN", "starting_structure": "a measured one from the Crystallography Open Database"}, "ground_state": {"method": "r²SCAN", "program": "our DFT code", "energy_above_hull_meV_per_atom": 0}, "notes_on_the_results": {"notes": ["By their coarse meshes of k-points, the list's energies can be several meV off.", "The magnetic order is undecided, since the lowest states are too close to rank with confidence. One of them has opposed spins and no net moment, and the values are for another. The pairs that O bridges at over 140° are Eu–O–Eu at 5.20 Å (159°).", "This is the lowest state found from 13 collinear starts. The list's distances and energies, per Eu, are from rougher runs with fewer k-points, on the structure relaxed from parallel spins. With the full k-points, and relaxed only where that promised a gain, the best other state lies 0.1 meV per Eu higher. The gap depends on the order: in r²SCAN and on the same k-points, another state, with opposed spins and no net moment, has a gap that is 0.11 eV wider. In the rougher runs, an opposed order at +2.4 meV per Eu has a gap in r²SCAN that is 0.17 eV wider than parallel spins'. The list leaves out further states, from +2.8 up."]}}